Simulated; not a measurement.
{"formula": "TmRhGe", "space_group": "Pnma", "property": "optical response and colour of a metal", "method": {"name": "r²SCAN", "program": "our DFT code", "known_error": "In our tests on 21 metals, its reflectance near 633 nm missed the measured one by 4 percentage points in the median, but by 19 to 28 in copper, TiN and AuAl₂, and in an earlier test by 38 in VN."}, "notes": ["The spectrum is that of independent particles, without local fields or spin–orbit coupling. The free electrons' damping isn't calculated, but taken as 0.1 eV. The transitions between bands are smeared by 0.1 eV, and their lifetimes, which would smooth peaks and dips, are left out.", "A reflectance is a flat surface's at normal incidence, and the colour is that of its mirror reflection in daylight. They and ε are means over polarisations. The film is free-standing and has that mean ε, and the sunlight is AM1.5G. The sphere is far smaller than the wavelength, and a value for a range is a mean over photon energy. The dip is the lowest clear local minimum from 390 to 750 nm, and its place is only rough.", "The 4f electrons of Tm are held in the core, so every transition from or to them is missing.", "The lowest plasmon is taken as the first energy at which ε₁ rises through zero with an ε₂ under 2, or under 5 if that zero is sharp. The strongest peak of energy loss can lie far higher. Over 8 eV ε₁ often grazes zero, so the plasmon can be many eV wide, and another zero could have counted. Its energy hasn't been tested against measurement.", "The remaining notes are on the crystal's structure and ground state.", "Tm is calculated as trivalent, with its 4f electrons held in the core, so their moment and levels are left out. Its PAW file is pslibrary's, regenerated with an added f projector that was set by agreement with VASP."], "structure": {"cell": {"a": 6.81, "b": 4.248, "c": 7.477}, "sites": [["Tm", "4c", 0.0041, 0.25, 0.1968], ["Rh", "4c", 0.1555, 0.25, 0.5669], ["Ge", "4c", 0.2862, 0.25, 0.8939]], "relaxed_in": "r²SCAN", "starting_structure": "a calculated one from the Materials Project"}, "values": {"unscreened_plasma_energy_of_free_electrons_eV": 3.08, "least_unscreened_plasma_energy_over_polarisations_eV": 2.57, "polarisation_of_plasmon_and_onset": "along b", "lowest_plasmon_eV": 16.47, "interband_onset_eV": null, "reflectance_percent": {"450 nm": 43, "550 nm": 46, "633 nm": 42, "650 nm": 42}, "permittivity_at_633_nm": {"ε1": 5.0, "ε2": 13}, "dip_in_reflectance": {"wavelength_nm": 620, "reflectance_percent": 42}, "interband_ε2": {"0.5 eV": 38, "0.75 eV": 34, "1 eV": 28, "1.25 eV": 24, "1.5 eV": 19, "2 eV": 13, "3 eV": 12, "5 eV": 7.9}, "colour_CIELAB": {"L*": 73, "a*": -4, "b*": 2, "C*": 5}, "sunlight_absorbed_by_an_opaque_piece_percent": 50, "daylight_through_a_10_nm_film_percent": 29, "width_of_hyperbolic_range_eV": 0.0, "absorption_of_a_small_sphere_in_water_um2_per_um3": {"400 to 700 nm": 15, "700 to 1350 nm": 6.5}, "mean_interband_ε2_from_800_to_2500_nm": 28}, "ground_state": {"method": "r²SCAN", "program": "our DFT code", "energy_above_hull_meV_per_atom": 0, "magnetic_order_without_4f_moments": "none"}, "notes_on_the_results": {"notes": ["The free electrons' plasma energy is 3.08 eV (2.6 along a, 3.6 along b and 3.0 along c). The plasmon is given for light polarised along b, where the crystal conducts best. That polarisation's ε₁ first rises through zero at 0.68 eV, but with an ε₂ of 26 that is too damped to count as a plasmon. The lowest zero that is sharp, or has little loss, is the plasmon at 16.47 eV.", "Up to 8 eV, the mean ε₂ of the transitions between bands has a local peak of 38 at 0.5 eV. For light polarised along b, the ε₂ of the transitions between bands is already over 1 at 0.3 eV, the lowest energy that is looked at, so no onset is given. A clear window, in which it stays under 1 just above the plasmon, is looked for only where the plasmon lies under 5 eV.", "The absorption of a small sphere of it in water has no strong, clear peak between 0.5 and 5 eV, but rises to 50 μm² per μm³ by 5 eV. The sphere's plasmon needs ε₁ near −3.5 and a small ε₂.", "From 0.34 eV to 1.70 eV, ε₁ is negative for one polarisation and positive for another, and that is the widest of several such stretches. But to count as hyperbolic it has to be larger in size than ε₂ in both, and no such range is 0.05 eV wide. Within that stretch it comes nearest at 0.50 eV, where ε is 16 + 45i along a, −17 + 29i along b and −0.35 + 63i along c."]}, "run_times": {"this_property": ["Our DFT code, r²SCAN single point with independent-particle optics (12 atoms, 280 k-points, 104 empty bands): 56 min on 4 vCPUs (AMD EPYC)."]}}